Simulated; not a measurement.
{"formula": "Mn2Sn", "space_group": "P6_3/mmc", "property": "electric field gradients and quadrupole couplings", "method": {"name": "r²SCAN", "program": "dft", "known_error": "In our tests on 74 crystals, none a known magnet or with a U, 83 quadrupole couplings lay typically 10% from the measured ones, but small ones can be far off, and in four salts with nearly degenerate d orbitals Fe's Mössbauer splittings were mostly 1.6 to 3 times too large."}, "notes": ["The gradients are for atoms at rest. Vzz is the tensor's principal value of largest size. A coupling is the size of eQVzz/h, for the isotope's tabulated quadrupole moment Q (Stone, IAEA, INDC(NDS)-0833, 2021). A site's number counts its element's sites in the structure's order.", "Spin–orbit coupling is left out, which can move the gradients at and beside Sn. In our tests it moved some heavy elements' by next to nothing, and Bi's in Bi₂Se₃ by over half.", "The gradients are those of the magnetic state, whose order, uneven filling of the orbitals or slight distortion can give a site a gradient or an asymmetry that the structure's symmetry forbids. Where it makes a site's atoms differ, the largest is given. An NQR line leaves out the hyperfine field of that order, which would split it.", "The remaining notes are on the crystal's structure and ground state.", "r²SCAN can give a metal moments that are too large, or that the real one lacks, and can choose the wrong order.", "r²SCAN's large moments on Mn made several metals' volumes over 5% too large in our tests."], "caution": "Some of these results are doubtful; see the notes after them.", "structure": {"cell": {"a": 4.675, "c": 5.625}, "sites": [["Mn", "2a", 0, 0, 0], ["Mn", "2c", "1/3", "2/3", 0.25], ["Sn", "2d", "1/3", "2/3", 0.75]], "relaxed_in": "r²SCAN", "starting_structure": "a calculated one from the Alexandria database"}, "values": {"sites": {"Mn1": {"Vzz_1e21_V_per_m2": -1.01, "asymmetry": 0.37, "Vzz_axis": "at 17° to its shortest bond (to Mn)", "isotope": "55Mn", "quadrupole_coupling_size_MHz": 8.02, "highest_NQR_line_MHz": 2.35}, "Mn2": {"Vzz_1e21_V_per_m2": -2.07, "asymmetry": 0.86, "Vzz_axis": "at right angles to c (towards a neighbouring Sn)", "isotope": "55Mn", "quadrupole_coupling_size_MHz": 16.5, "highest_NQR_line_MHz": 4.47}, "Sn": {"Vzz_1e21_V_per_m2": -3.06, "asymmetry": 0.3}}}, "ground_state": {"method": "r²SCAN", "program": "dft", "energy_above_hull_meV_per_atom": 45, "magnetic_order": "antiferromagnetic"}, "notes_on_the_results": {"notes": ["At Mn1, a coarser mesh of k-points changes the gradient by 5%.", "By Löwdin's projections, Mn1's d orbitals hold 5.59 electrons, and dxy + dx²−y² − (dxz + dyz)/2 − dz² is −0.01, with z along the axis of Vzz; Mn2's d orbitals hold 5.68 electrons, and dxy + dx²−y² − (dxz + dyz)/2 − dz² is −0.09, with z along the axis of Vzz. These counts move charge from anions to cations, so they compare only between sites with like neighbours, and to about 0.03 electron. A positive imbalance makes Vzz more positive, but uneven p orbitals, which aren't counted, often outweigh it.", "At Sn, a coarser mesh of k-points may change the gradient by up to a quarter, or by 0.04 × 10²¹ V/m² where it is small.", "Where the asymmetry is near 1, Vzz's sign and axis say little.", "The remaining notes are on the crystal's structure and ground state.", "In its magnetic order, a distortion shifts atoms by up to 0.02 Å, which is averaged out in the structure that is given."]}, "run_times": {"this_property": ["r²SCAN single point with electric field gradients, 2 runs (12 atoms, spin-polarised): 19 s (420 k-points) and 81 s (840 k-points) on 16 vCPUs.", "r²SCAN single point (12 atoms, 420 k-points, spin-polarised): 65 s on 16 vCPUs (Intel Xeon).", "Together these used 44 vCPU-minutes."]}}